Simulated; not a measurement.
{"formula": "W5Cr", "space_group": "Cmmm", "property": "optical response and colour of a metal", "method": {"name": "r²SCAN", "program": "dft", "known_error": "In our tests on 21 metals, its reflectance near 633 nm missed the measured one by 4 percentage points in the median, but by 19 to 28 in copper, TiN and AuAl₂, and in an earlier test by 38 in VN."}, "notes": ["The spectrum is that of independent particles, without local fields or spin–orbit coupling. The free electrons' damping isn't calculated, but taken as 0.1 eV. The transitions between bands are smeared by 0.1 eV, and their lifetimes, which would smooth peaks and dips, are left out.", "A reflectance is a flat surface's at normal incidence, and the colour is that of its mirror reflection in daylight. They and ε are means over polarisations. The film is free-standing and has that mean ε, and the sunlight is AM1.5G. The sphere is far smaller than the wavelength, and a value for a range is a mean over photon energy.", "The lowest plasmon is taken as the first energy at which ε₁ rises through zero with an ε₂ under 2, or under 5 if that zero is sharp. The strongest peak of energy loss can lie far higher. Over 8 eV ε₁ often grazes zero, so the plasmon can be many eV wide, and another zero could have counted. Its energy hasn't been tested against measurement.", "The remaining notes are on the crystal's structure and ground state.", "r²SCAN puts the magnetic metals Cr, Fe and Co too low in energy beside many of their compounds, so one that has been made can seem unstable, most of all where that element is among its competing phases."], "values": {"unscreened_plasma_energy_of_free_electrons_eV": 5.83, "least_unscreened_plasma_energy_over_polarisations_eV": 5.7, "polarisation_of_plasmon_and_onset": "none, as they are those of the mean ε", "lowest_plasmon_eV": 10.65, "interband_onset_eV": null, "reflectance_percent": {"450 nm": 56, "550 nm": 55, "633 nm": 55, "650 nm": 55}, "permittivity_at_633_nm": {"ε1": 3.2, "ε2": 24}, "interband_ε2": {"0.5 eV": 99, "0.75 eV": 57, "1 eV": 33, "1.25 eV": 28, "1.5 eV": 29, "2 eV": 24, "3 eV": 21, "5 eV": 22}, "colour_CIELAB": {"L*": 79, "a*": 0, "b*": -1, "C*": 1}, "sunlight_absorbed_by_an_opaque_piece_percent": 37, "daylight_through_a_10_nm_film_percent": 17, "width_of_hyperbolic_range_eV": 0.0, "absorption_of_a_small_sphere_in_water_um2_per_um3": {"400 to 700 nm": 10, "700 to 1350 nm": 4.5}, "mean_interband_ε2_from_800_to_2500_nm": 44}, "structure": {"cell": {"a": 4.422, "b": 13.227, "c": 3.126}, "sites": [["W", "2a", 0, 0, 0], ["W", "4i", 0, 0.3371, 0], ["W", "4j", 0, 0.1655, 0.5], ["Cr", "2c", 0.5, 0, 0.5]], "relaxed_in": "r²SCAN", "starting_structure": "a calculated one from the Alexandria database"}, "ground_state": {"method": "r²SCAN", "program": "dft", "energy_above_hull_meV_per_atom": 92, "magnetic_order": "none"}, "notes_on_the_results": {"notes": ["The free electrons' plasma energy is 5.83 eV (5.8 along a, 5.7 along b and 5.9 along c). The mean ε₁ first rises through zero at 1.79 eV, but with an ε₂ of 25 that is too damped to count as a plasmon. The lowest zero that is sharp, or has little loss, is the plasmon at 10.65 eV.", "Up to 8 eV, the mean ε₂ of the transitions between bands has a local peak of 23 at 5.1 eV. It is already over 1 at 0.3 eV, the lowest energy that is looked at, so no onset is given. A clear window, in which it stays under 1 just above the plasmon, is looked for only where the plasmon lies under 5 eV.", "At 633 nm, depending on the polarisation, it reflects 54% along a, 54% along b and 56% along c, a contrast of 3 points by the unrounded values.", "The absorption of a small sphere of it in water has no strong, clear peak between 0.5 and 5 eV, but rises to 23 μm² per μm³ by 5 eV. The sphere's plasmon needs ε₁ near −3.5 and a small ε₂.", "From 2.83 eV to 3.22 eV, ε₁ is negative for one polarisation and positive for another, and that is the widest of several such stretches. But to count as hyperbolic it has to be larger in size than ε₂ in both, and no such range is 0.05 eV wide. Within that stretch it comes nearest at 3.11 eV, where ε is −1.4 + 19i along a, 1.5 + 19i along b and 0.29 + 19i along c."]}, "run_times": {"this_property": ["r²SCAN single point with independent-particle optics (6 atoms, 640 k-points, 160-point k-mesh for the optics, 103 bands, k·p interpolation between the k-points): 99 s on 4 vCPUs (AMD EPYC)."]}}